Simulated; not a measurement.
{"formula": "RbKCrO3", "space_group": "P-1", "property": "band gap", "method": {"name": "HSE06, without phonons or spin–orbit coupling", "program": "dft", "known_error": "In our tests on 44 magnetic insulators of 3d metals, HSE06 missed the measured gap, mostly an edge of absorption, by 0.7 eV on average, and was usually too wide."}, "notes": ["The least direct gap is taken within one spin.", "Excitations within a partly filled d shell can absorb light far below this gap.", "Coordinates of k are in the reciprocal axes of the conventional cell.", "The remaining notes are on the crystal's structure and ground state.", "r²SCAN+U can choose the wrong magnetic order, or give one to a crystal that really has none."], "caution": "The crystal's structure or ground state is in some doubt; see the notes after the results.", "structure": {"cell": {"a": 5.434, "b": 6.123, "c": 6.291, "alpha": 69.55, "beta": 85.44, "gamma": 81.8}, "sites": [["Rb", "2i", 0.2332, 0.2044, 0.4869], ["K", "2i", 0.2887, 0.5281, 0.81], ["Cr", "2i", 0.2524, 0.9362, 0.0818], ["O", "2i", 0.0181, 0.1878, 0.027], ["O", "2i", 0.2707, 0.7299, 0.3557], ["O", "2i", 0.481, 0.881, 0.8772]], "relaxed_in": "r²SCAN+U (U = 1 eV on Cr)", "starting_structure": "a calculated one from the Open Quantum Materials Database"}, "values": {"band_gap_eV": 3.38, "gap_type": "indirect", "valence_top_at": "Γ", "conduction_bottom_at": "zone-boundary point k = (0, 0.5, 0.5)", "least_direct_gap_eV": 3.43, "least_direct_gap_at": "zone-boundary point k = (0, 0.5, 0.5)", "sizes_of_the_largest_moments_within_atomic_spheres_μB": {"Cr": 1.59}}, "ground_state": {"method": "r²SCAN+U", "program": "dft", "energy_above_hull_meV_per_atom": 19, "band_gap_eV": 1.76, "magnetic_order": "ferromagnetic", "kind_of_order_is_decided_in_this_method": false}, "notes_on_the_results": {"notes": ["Both edges belong to the majority spin.", "The remaining notes are on the crystal's structure and ground state.", "The magnetic order is undecided, since the lowest states are too close to rank with confidence.", "The gap depends on the order: in r²SCAN+U and on the same k-points, another state, with opposed spins and no net moment, has a gap that is 0.05 eV wider."]}, "run_times": {"this_property": ["HSE06 single point with band energies (12 atoms, 45 k-points, bands at 7 k-points, spin-polarised): 36 s on 16 vCPUs (Intel Xeon)."]}}